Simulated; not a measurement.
{"series": "on bare W(110): CoCp(CO)₂ loses one CO after another, the first as it arrives from the gas", "what_changes": "the number of ligands already lost", "about": "These values are gathered from the members' own records, and the series may have further members that aren't given here. A pair of members is compared in the methods that have both. The methods disagree on it if two put it in opposite orders, each by more than any stated margin, and it's otherwise too close to tell if one is within that margin. Signs are counted likewise. A percentage is null where the mean size is within the margin. Agreement between methods doesn't show that they're right.", "quantities": [{"quantity": "the reaction energy, in eV", "methods_and_checks": [{"for": ["0"], "about": "Plane-wave PAW DFT on slabs in the DFT code, with no zero-point terms. A learned potential proposed the structures, r²SCAN+rVV10 converged them, and any other method is a single point on those. This sort of step missed our check against measurements. Against 10 barriers from the gas to the dissociation of H₂, CH₄ and NH₃ on elemental metals, derived from experiments, r²SCAN+rVV10 was off by 0.34 eV on average (55% of their mean size), and too low in 9. Of 24 differences over 0.3 eV between those cases, r²SCAN+rVV10 had the right sign in 24, and was off by 0.26 eV (35%) on average. Most of the references are for a rigid face, where ours relaxes. That of H₂ on Ru is on the way in from the gas, where ours is a later saddle. No precursor was checked. RPBE has no dispersion term, so can put a state that dispersion binds, as it does a large adsorbed molecule, far too high. The methods' agreement is therefore also counted without it."}, {"for": ["1"], "about": "Plane-wave PAW DFT on slabs in the DFT code, with no zero-point terms. A learned potential proposed the structures, r²SCAN+rVV10 converged them, and any other method is a single point on those. This sort of step hasn't been checked against measurements. Where 17 of our saddles' energies from the gas were set against experiments, mostly for small molecules on silicon and metals, r²SCAN+rVV10 was off by 0.38 eV on average (70% of their mean size), and too low in 16. On the same structures the error was 0.30 eV (55%) in rev-vdW-DF2, 0.28 eV (51%) in RPBE. RPBE has no dispersion term, so can put a state that dispersion binds, as it does a large adsorbed molecule, far too high. The methods' agreement is therefore also counted without it."}], "members": [{"member": "0", "note": "Its own record lists a doubt.", "r²SCAN+rVV10": -5.42, "rev-vdW-DF2": -4.77, "RPBE": -2.89}, {"member": "1", "note": "The program warned of one of its states in rev-vdW-DF2 and RPBE.", "r²SCAN+rVV10": 0.04, "rev-vdW-DF2": 0.03, "RPBE": -0.08}], "agreement": {"margin": 0.03, "all methods but RPBE": {"on_each_member's_sign": {"agree": 1, "disagree": 0, "too_close_to_tell": 1}, "on_each_pair's_order": {"agree": 1, "disagree": 0}}, "all methods": {"on_each_member's_sign": {"agree": 1, "disagree": 1}, "on_each_pair's_order": {"agree": 1, "disagree": 0}}, "rev-vdW-DF2 against r²SCAN+rVV10": {"on_each_member's_sign": {"agree": 1, "disagree": 0, "too_close_to_tell": 1}, "on_each_pair's_order": {"agree": 1, "disagree": 0}, "mean_difference": 0.32, "mean_absolute_difference_as_percent_of_the_mean_size": 12.1, "mean_absolute_difference_in_changes_between_members_as_percent_of_their_mean_size": 12.1}, "RPBE against r²SCAN+rVV10": {"on_each_member's_sign": {"agree": 1, "disagree": 1}, "on_each_pair's_order": {"agree": 1, "disagree": 0}, "mean_difference": 1.2, "mean_absolute_difference_as_percent_of_the_mean_size": 48.5, "mean_absolute_difference_in_changes_between_members_as_percent_of_their_mean_size": 48.5}}}]}